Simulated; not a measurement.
{"formula": "LiLaOSe", "space_group": "P4/nmm", "property": "band gap", "method": {"name": "HSE06, without phonons or spin–orbit coupling, but for the values that name the coupling", "program": "dft", "known_error": "In our tests on 150 semiconductors to which it gave 1 to 4 eV, HSE06 missed the measured gap by 0.3 eV on average, and was up to about 1 eV too narrow in ionic ones."}, "notes": ["The change that spin–orbit coupling makes to the gap is from HSE06 made self-consistent with it.", "In our tests on 16 gaps under 4 eV, HSE06 with the coupling was 0.2 eV narrower than measured on average, and it can be 1 eV narrower in an ionic crystal."], "structure": {"origin_choice": 2, "cell": {"a": 4.092, "c": 9.087}, "sites": [["Li", "2a", 0.75, 0.25, 0], ["La", "2c", 0.25, 0.25, 0.3662], ["O", "2b", 0.75, 0.25, 0.5], ["Se", "2c", 0.25, 0.25, 0.8309]], "relaxed_in": "r²SCAN", "starting_structure": "a calculated one, made by putting other elements into a structure from the Materials Project or the Crystallography Open Database and relaxing it with the learned potential PET-OMat"}, "values": {"band_gap_eV": 3.7, "gap_type": "direct", "valence_top_at": "Γ", "conduction_bottom_at": "Γ", "least_direct_gap_eV": 3.7, "band_gap_with_spin_orbit_eV": 3.55, "least_direct_gap_with_spin_orbit_eV": 3.55}, "ground_state": {"method": "r²SCAN", "program": "dft", "energy_above_hull_meV_per_atom": 0, "band_gap_eV": 3.33, "magnetic_order": "none"}, "run_times": {"this_property": ["HSE06 single point with band energies (8 atoms, 36 k-points, bands at 3 k-points): 12 s on 16 vCPUs (Intel Xeon).", "r²SCAN+SOC single point with band energies (8 atoms, 75 k-points, with a search for the band edges over many further k-points): 4 s on 16 vCPUs (AMD EPYC).", "HSE06+SOC single point (8 atoms, 36 k-points): 40 s on 16 vCPUs (Intel Xeon).", "Together these used 15 vCPU-minutes."]}}